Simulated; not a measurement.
{"material": "amorphous SiO₂/largely crystalline HfO₂ with an oxide layer of 50% Nd and 50% Sc", "family": "dipole layers between amorphous silica and largely crystalline hafnia", "design": {"dopant": "Sc", "codopant": "Nd", "share": 50}, "added_cations_1e14_per_cm2": {"Nd": 3.63, "Sc": 3.63}, "method": "Learned potentials made this structure. NEP89 quenched the two films, and PET-MAD relaxed them, and then, with every mass set to 25 u, melted the middle of the stack at 5000 K, held it at 3200 K for 4.5 ps, cooled it to 1400 K in 9 ps and then to 100 K, and relaxed it. r²SCAN in our DFT code at 500 eV (PAW, Γ point, dipole correction) then relaxed it for up to 12 steps, towards 0.12 eV/Å. Atoms tagged 0 stayed where the potentials put them, and those tagged 2 moved as one body. The undoped stacks' and crystalline oxides' values were calculated beforehand in our DFT code, with the same PAW files. A threshold shift is the vacuum step of a blank, which is the same stack with a layer of HfO₂, less this stack's. The learned potential is poor for open 4f shells, so it melted La in place of Nd, and only the DFT relaxation tells the two apart. There Nd is trivalent, with its 4f electrons held in the core, so their levels are left out of the gap.", "check_against_measurements": "This method missed its check: for six elements, differences between mean shifts were 0.32 V off, where 0.25 was allowed and predicting no change gives 0.44. That supports a large change's direction, and not its size. The other quantities are unchecked. No measured shift was compared for Nd. Measured with Sc alone, in other stacks: −0.05 V for a whole film of its oxide, with fixed charge taken out (Adachi et al., ECS Transactions 11(4), 157, 2007).", "limits": "There is no silicon channel, gate metal or fixed charge, and the layer was put at the interface by hand. The potentials have no explicit long-range electrostatics. PET-MAD's energies favour large dipoles more than r²SCAN's do, so it probably exaggerates differences between layers. The slab's free faces can set its gap. The melt's height is fixed by an assumed volume for each oxide, which the added thickness mostly repeats.", "note": "This is one small glass. Its step scatters from glass to glass by 0.6 to 1.2 V, depending on the layer, so only the mean of many is a prediction. A state's shares are as our DFT code divides it among the atoms, and another division would give other shares.", "caution": "Some of these results are doubtful; see the notes after them.", "zero_of_the_shifts": "The blank only adds HfO₂ to HfO₂, which should shift nothing, yet its vacuum step lies 0.26 ± 0.05 V from that of the stack with no layer, for an unknown cause. So the zero of these shifts is unsure by about that much, and those from the blank were mostly more negative than the measured ones.", "threshold_shift_of_all_cells_V": {"mean": -0.433, "standard_error": 0.063, "cells": 128, "mean_from_the_stack_with_no_layer": -0.168}, "r2SCAN": {"vacuum_step_hafnia_less_silica_eV": -1.456, "slab_gap_eV": 3.958, "highest_filled_state_shares": {"Si": 0.01, "O": 0.92, "Hf": 0.0, "Nd": 0.02, "Sc": 0.05}, "lowest_empty_state_shares": {"Si": 0.0, "O": 0.39, "Hf": 0.61, "Nd": 0.0, "Sc": 0.0}, "threshold_shift_V": -0.149, "largest_force_left_eV_per_angstrom": 0.111, "dopants": {"Nd": {"effective_coordination_number": 5.09, "oxygen_bond_angstrom": 2.382, "share_of_its_oxygens_on_Si": 0.61, "share_of_its_oxygens_on_Hf": 0.39}, "Sc": {"effective_coordination_number": 4.83, "oxygen_bond_angstrom": 2.077, "share_of_its_oxygens_on_Si": 0.39, "share_of_its_oxygens_on_Hf": 0.56}}, "Si_O_Si_bridges": 41, "oxygens_on_one_Si": 14, "O_O_bonds": 0}, "structure_from_the_learned_potentials": {"cell_angstrom": [10.5, 10.5, 29.0], "elements": "Si Si O O Si O O Si O Si Si Si O O O O Si Si O O O O Si O O O O O Si O Si O O O O O Si O Si O Si O O O O O O O O O Si O Si Si Si Si O Si O O O O O Si Si O O O O O O Si O Hf O Hf O O O O O O O O O Hf O Hf Hf O O O O O O Hf Hf O Hf Hf O O O O O O Hf Hf O Hf Hf Hf O O Hf O Hf O O Hf O Hf O O Hf Hf O Hf O O O O O O Hf O O O O Hf O Hf O O O O Nd O O O O Sc Sc O O Sc O O Nd Nd O Nd O Sc", "tags": "01100001000110100010110101011010010101101011100000010111000111101101010122212111112121121221121211112112222111212221222222221211222111221122111111111111111111111111", "positions_angstrom": [[4.136, 7.156, 6.284], [7.331, 2.513, 12.816], [7.897, 2.684, 11.266], [8.192, 3.64, 8.602], [0.783, 10.255, 5.936], [3.46, 0.611, 8.968], [5.888, 6.121, 8.503], [5.711, 7.484, 11.63], [10.328, 5.417, 7.881], [1.398, 2.364, 6.43], [1.23, 7.497, 5.855], [8.552, 6.77, 10.484], [8.16, 9.921, 14.248], [1.045, 3.868, 6.006], [2.985, 2.821, 10.201], [9.166, 0.664, 8.801], [3.33, 0.616, 7.361], [4.938, 7.411, 8.9], [7.089, 7.358, 10.743], [4.761, 0.127, 6.822], [6.834, 4.028, 13.145], [9.81, 5.416, 14.562], [5.347, 4.935, 7.481], [3.137, 0.625, 11.665], [4.253, 4.158, 8.39], [0.879, 7.52, 15.096], [7.31, 9.97, 7.037], [1.064, 6.864, 10.079], [0.736, 6.097, 14.292], [4.71, 5.647, 6.165], [8.648, 3.618, 10.156], [0.608, 2.029, 7.811], [0.932, 1.259, 5.301], [1.082, 0.849, 10.09], [3.703, 7.352, 7.843], [5.003, 4.336, 11.06], [5.804, 9.42, 7.106], [5.565, 2.184, 9.675], [1.932, 3.589, 15.385], [8.168, 1.87, 6.656], [10.454, 1.597, 9.221], [9.794, 10.191, 6.532], [8.449, 2.158, 14.034], [8.31, 10.218, 11.252], [5.667, 8.878, 12.4], [0.265, 6.257, 5.412], [1.03, 7.616, 7.485], [5.348, 8.243, 6.037], [2.071, 10.156, 6.954], [5.714, 8.797, 8.609], [7.937, 3.423, 7.029], [10.105, 2.917, 10.083], [8.584, 0.428, 7.279], [2.666, 1.228, 10.263], [4.499, 3.355, 9.825], [0.69, 7.413, 11.6], [6.418, 3.913, 6.852], [10.377, 4.962, 6.319], [2.784, 7.264, 5.427], [4.552, 7.408, 10.464], [1.128, 6.337, 12.712], [8.636, 5.162, 10.642], [6.877, 1.803, 18.777], [0.256, 6.779, 8.65], [5.379, 4.647, 12.61], [9.492, 7.401, 11.685], [2.973, 2.084, 6.731], [9.245, 7.296, 9.108], [0.846, 8.879, 5.085], [4.356, 4.304, 13.751], [8.918, 4.305, 6.074], [9.118, 0.686, 14.592], [3.532, 0.324, 23.851], [10.151, 7.322, 22.387], [6.018, 2.073, 22.087], [8.71, 5.596, 19.808], [6.015, 5.572, 22.095], [4.65, 7.309, 20.221], [5.129, 0.422, 16.37], [7.391, 4.1, 19.613], [7.506, 7.132, 19.439], [10.084, 9.087, 18.227], [0.766, 9.07, 22.095], [9.911, 7.308, 20.247], [0.764, 5.573, 22.101], [3.33, 5.532, 19.773], [2.026, 2.211, 14.498], [2.238, 2.073, 23.479], [2.285, 8.683, 15.858], [8.78, 3.821, 23.856], [8.741, 2.078, 21.892], [1.959, 5.095, 14.76], [9.45, 0.417, 20.024], [3.494, 2.08, 21.895], [1.692, 0.084, 16.6], [10.151, 3.822, 22.384], [5.564, 0.308, 18.351], [1.962, 5.496, 18.193], [0.762, 3.863, 18.484], [8.528, 2.284, 19.798], [6.016, 9.071, 22.092], [9.593, 2.444, 18.157], [9.807, 5.47, 18.142], [3.492, 9.07, 21.899], [3.529, 3.822, 23.854], [8.738, 5.571, 21.899], [2.237, 5.571, 23.484], [5.846, 7.502, 18.357], [4.527, 9.038, 18.254], [8.729, 8.976, 19.678], [2.237, 9.071, 23.483], [0.177, 0.567, 17.799], [8.78, 0.325, 23.846], [8.778, 7.322, 23.858], [7.486, 9.071, 23.48], [2.156, 3.763, 20.016], [10.154, 0.323, 22.379], [6.339, 3.821, 23.905], [3.489, 5.571, 21.898], [7.488, 2.073, 23.476], [3.529, 7.321, 23.852], [4.904, 0.323, 22.381], [6.341, 0.324, 23.905], [1.089, 3.821, 23.911], [3.0, 1.86, 19.818], [7.486, 5.571, 23.482], [6.555, 4.1, 16.717], [3.127, 8.915, 19.75], [1.091, 0.323, 23.906], [1.088, 7.324, 23.915], [6.338, 7.323, 23.908], [6.205, 7.408, 16.447], [4.59, 0.319, 20.213], [7.073, 9.476, 18.665], [4.9, 3.822, 22.38], [8.74, 9.068, 21.897], [3.294, 3.43, 16.267], [1.598, 2.013, 18.283], [0.766, 2.074, 22.092], [4.901, 7.32, 22.381], [2.194, 8.28, 17.809], [5.754, 3.619, 18.481], [9.936, 3.848, 20.267], [1.992, 0.068, 19.779], [4.838, 5.589, 18.26], [4.314, 2.048, 18.251], [4.606, 5.492, 15.667], [6.219, 1.382, 12.824], [0.618, 3.597, 16.354], [3.859, 7.696, 15.293], [10.418, 0.4, 13.63], [3.29, 1.329, 16.115], [9.367, 9.428, 12.515], [4.682, 3.87, 20.253], [5.633, 6.282, 12.7], [1.954, 0.492, 13.252], [9.485, 0.905, 16.141], [0.942, 8.929, 12.054], [8.787, 3.928, 15.902], [5.68, 9.234, 14.786], [2.074, 7.221, 20.123], [6.219, 0.286, 10.8], [3.154, 10.19, 14.596], [0.772, 7.146, 18.56]]}, "structure_after_r2SCAN": {"cell_angstrom": [10.5, 10.5, 29.0], "elements": "Si Si O O Si O O Si O Si Si Si O O O O Si Si O O O O Si O O O O O Si O Si O O O O O Si O Si O Si O O O O O O O O O Si O Si Si Si Si O Si O O O O O Si Si O O O O O O Si O Hf O Hf O O O O O O O O O Hf O Hf Hf O O O O O O Hf Hf O Hf Hf O O O O O O Hf Hf O Hf Hf Hf O O Hf O Hf O O Hf O Hf O O Hf Hf O Hf O O O O O O Hf O O O O Hf O Hf O O O O Nd O O O O Sc Sc O O Sc O O Nd Nd O Nd O Sc", "tags": "01100001000110100010110101011010010101101011100000010111000111101101010122212111112121121221121211112112222111212221222222221211222111221122111111111111111111111111", "positions_angstrom": [[4.136, 7.156, 6.284], [7.27, 2.5, 12.752], [7.936, 2.701, 11.272], [8.192, 3.64, 8.602], [0.783, 10.255, 5.936], [3.46, 0.611, 8.968], [5.888, 6.121, 8.503], [5.656, 7.39, 11.625], [10.328, 5.417, 7.881], [1.398, 2.364, 6.43], [1.23, 7.497, 5.855], [8.535, 6.736, 10.452], [7.93, 9.859, 14.023], [1.045, 3.868, 6.006], [2.988, 2.842, 10.193], [9.166, 0.664, 8.801], [3.33, 0.616, 7.361], [4.938, 7.411, 8.9], [7.049, 7.214, 10.788], [4.761, 0.127, 6.822], [6.81, 4.025, 13.14], [9.604, 5.425, 14.221], [5.347, 4.935, 7.481], [3.211, 0.574, 11.57], [4.253, 4.158, 8.39], [0.663, 7.428, 14.965], [7.31, 9.97, 7.037], [1.078, 6.917, 10.04], [0.564, 6.049, 14.091], [4.71, 5.647, 6.165], [8.671, 3.611, 10.148], [0.608, 2.029, 7.811], [0.932, 1.259, 5.301], [1.08, 0.871, 10.123], [3.703, 7.352, 7.843], [5.083, 4.344, 10.974], [5.804, 9.42, 7.106], [5.54, 2.144, 9.648], [1.64, 3.44, 15.084], [8.168, 1.87, 6.656], [10.448, 1.596, 9.212], [9.794, 10.191, 6.532], [8.3, 2.103, 14.033], [7.971, 10.106, 11.015], [5.575, 8.79, 12.376], [0.265, 6.257, 5.412], [1.03, 7.616, 7.485], [5.348, 8.243, 6.037], [2.071, 10.156, 6.954], [5.714, 8.797, 8.609], [7.937, 3.423, 7.029], [10.128, 2.924, 10.066], [8.584, 0.428, 7.279], [2.672, 1.256, 10.234], [4.513, 3.343, 9.797], [0.666, 7.485, 11.527], [6.418, 3.913, 6.852], [10.377, 4.962, 6.319], [2.784, 7.264, 5.427], [4.514, 7.372, 10.448], [1.124, 6.392, 12.592], [8.704, 5.149, 10.634], [6.529, 1.618, 18.432], [0.256, 6.779, 8.65], [5.342, 4.574, 12.553], [9.475, 7.431, 11.614], [2.973, 2.084, 6.731], [9.223, 7.282, 9.082], [0.846, 8.879, 5.085], [4.243, 4.103, 13.562], [8.918, 4.305, 6.074], [8.944, 0.569, 14.428], [3.148, 0.139, 23.461], [9.767, 7.137, 21.997], [5.634, 1.888, 21.697], [8.338, 5.411, 19.422], [5.631, 5.387, 21.704], [4.291, 7.147, 19.844], [4.968, 0.244, 15.998], [7.027, 3.917, 19.242], [7.14, 6.967, 19.157], [9.782, 8.863, 17.909], [0.382, 8.885, 21.705], [9.562, 7.091, 19.859], [0.38, 5.388, 21.71], [2.937, 5.374, 19.386], [1.8, 2.094, 14.169], [1.854, 1.888, 23.089], [2.114, 8.602, 15.592], [8.396, 3.636, 23.466], [8.357, 1.893, 21.502], [1.741, 4.985, 14.541], [9.138, 0.229, 19.668], [3.11, 1.894, 21.505], [1.645, -0.003, 16.415], [9.767, 3.637, 21.994], [5.25, 0.117, 17.994], [1.581, 5.353, 17.805], [0.388, 3.714, 18.112], [8.204, 2.099, 19.382], [5.632, 8.886, 21.702], [9.264, 2.268, 17.774], [9.371, 5.281, 17.698], [3.108, 8.885, 21.508], [3.145, 3.637, 23.464], [8.354, 5.386, 21.509], [1.853, 5.386, 23.094], [5.521, 7.316, 18.041], [4.21, 8.849, 17.848], [8.4, 8.787, 19.306], [1.853, 8.886, 23.092], [0.041, 0.34, 17.594], [8.396, 0.14, 23.456], [8.394, 7.137, 23.467], [7.102, 8.886, 23.09], [1.782, 3.65, 19.665], [9.77, 0.138, 21.989], [5.955, 3.636, 23.515], [3.105, 5.386, 21.507], [7.104, 1.888, 23.086], [3.145, 7.136, 23.462], [4.52, 0.138, 21.991], [5.957, 0.139, 23.515], [0.705, 3.636, 23.521], [2.696, 1.76, 19.428], [7.102, 5.386, 23.092], [6.21, 3.993, 16.371], [2.781, 8.758, 19.359], [0.707, 0.138, 23.515], [0.704, 7.139, 23.525], [5.954, 7.138, 23.518], [6.025, 7.141, 16.163], [4.222, 0.13, 19.831], [6.753, 9.28, 18.285], [4.516, 3.637, 21.99], [8.356, 8.883, 21.507], [2.981, 3.306, 16.002], [1.266, 1.928, 17.994], [0.382, 1.889, 21.702], [4.517, 7.135, 21.991], [1.867, 8.161, 17.525], [5.422, 3.426, 18.095], [9.575, 3.694, 19.877], [1.627, -0.075, 19.357], [4.477, 5.418, 17.91], [3.987, 1.833, 17.83], [4.265, 5.342, 15.431], [6.095, 1.453, 12.706], [0.273, 3.443, 15.976], [3.665, 7.565, 15.092], [10.153, 0.382, 13.341], [3.138, 1.211, 15.695], [9.086, 9.432, 12.28], [4.286, 3.622, 19.844], [5.512, 6.22, 12.73], [1.714, 0.314, 12.926], [9.416, 0.503, 15.939], [0.887, 9.012, 11.942], [8.484, 4.061, 15.582], [5.579, 8.956, 14.686], [1.717, 7.058, 19.758], [5.844, 0.235, 10.855], [2.898, 10.052, 14.28], [0.412, 7.006, 18.164]]}, "notes_on_the_results": {"known_limit": "Where our DFT code holds a lanthanide's 4f shell in the core, it uses pslibrary's PAW files with an added f projector. That projector was set by agreement with VASP, so a repeat in VASP isn't wholly independent. "}, "run_times": ["melt and quench of 2 cells with the learned potential PET-MAD, 64 runs (164 atoms): 2,202 to 6,378 s each on 4 vCPUs (AMD EPYC, Intel Xeon).", "r²SCAN relaxation in our DFT code, 128 runs (164 atoms): 132 to 704 s each on 16 vCPUs (AMD EPYC, Intel Xeon).", "HSE06 single point in our DFT code, 4 runs (164 atoms): 435 to 778 s each on 16 vCPUs (AMD EPYC)."]}